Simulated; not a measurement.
{"property": "migration barrier of a dopant or an impurity", "host": "MgO", "host_structure": "rock-salt", "guest": "Pd", "defect": "interstitial Pd", "charge": 2, "unpaired_electrons": 0, "choice_of_charge": "A rough first look in r²SCAN tried the charges +2, +1 and 0. This one was taken as the lowest of those over part of the gap. It needn't be the stable one at a given Fermi level.", "definition": "The highest point of the lowest path that was found on which the guest can travel without end in at least one direction, counted from the defect's lowest form (a form is a relaxed local minimum), at a fixed charge and spin. As for diffusion in equilibrium, the path needn't pass through that form, though a guest that starts there has to get out of it first. The guest may take a host atom's site while that atom stays beside it (within 3.3 Å for the lowest form, unless the path has a lower one, and about 4.7 Å on the way, or 0.3 Å more in the larger cell). It leaves out the energy to form the defect, and any trapping at others.", "method": "Plane-wave PAW DFT in our DFT code, on the host's r²SCAN lattice, with the supercell fixed and all atoms free. Forms were relaxed from many starts and joined by climbing-image elastic bands, in r²SCAN at 420 eV, in 128 sites with one mean-value k-point. The search then went on from its low forms and hops in 250 sites with the Γ point. In all it took 111 relaxations and 79 bands in r²SCAN. r²SCAN's barrier is from single points on the deciding structures, at 520 eV with one mean-value k-point. HSE06's adds to each of those the change from r²SCAN to HSE06 in the 128-site cell, where both relaxed the forms and the bands. HSE06 had no search of its own. The barrier has no spin polarisation. Single points at 420 eV, with the searches' k-points, then tested the lowest form and the highest saddle against r²SCAN's triplet and, if that lay under 2.5 eV above, against a start with opposite spins. Warnings about magnetism can come from those. A charged cell has a uniform background, and no correction, which would nearly cancel in a barrier. There is no zero-point, thermal, spin–orbit or added dispersion term.", "known_errors": "Against measured barriers of interstitials, r²SCAN missed 13 in covalent semiconductors, mostly silicon, by 0.11 eV on average (at worst 0.75 too low); 5 of H, Li and He in TiO₂, SnO₂ and In₂O₃ by 0.42 eV on average (at worst 1.15 too low); and 10 loosely measured ones, most in nitrides, by 0.43 eV on average (at worst 1.15 too low). HSE06 did about as well. None was of a halogen or in HfO₂, ZrO₂ or Al₂O₃, and a measured barrier can include trapping or be along a harder direction. The search can miss a lower form or path. A second one, with other random starts and twice the effort, moved 3 of 97 barriers by over 0.1 eV. VASP, on the same structures, came within 0.02 eV of 18 r²SCAN barriers of closed-shell defects in hosts with a gap, on average, and 0.11 at worst.", "migration_barrier_eV": {"r2SCAN": 1.11, "HSE06": 1.24}, "r2SCAN_barrier_is_for_travel": "in all three dimensions", "directions": {"about": "These are r²SCAN's as relaxed, and those by extent count from form A. Directions and planes are in the conventional cell, and stand for their equivalents, which together may span more dimensions than one path does. All but the lowest had a lighter search, and so are upper bounds.", "r2SCAN_barriers_by_extent_of_travel_eV": {"in all three dimensions": 1.09}}, "path": {"about": "Structures and energies here are r²SCAN's as relaxed, before the final single points, and energies count from form A. A letter stands for all of a form's copies by symmetry, and a hop may be taken either way. Up to five of the lowest forms are listed, with those on the path. Other atoms than those named may lie well off their sites.", "forms": {"A": {"r2SCAN_energy_eV": 0.0, "is": "Pd between the sites. Nearest to the guest are 2 O at 1.92 Å, 2 O at 2.19 Å and 2 Mg at 2.20 Å."}}, "hops": [{"hop": 1, "between": ["A", "A"], "largest_moves": "Pd by 1.5 Å", "r2SCAN_energies_along_it_eV": [0.0, 0.44, 1.09, 0.66, 0.24, 0.0], "is_the_highest": true, "its_moments_or_occupations_change_on_the_way": true}], "a_sequence_of_hops_that_repeats": [1], "at_the_highest_saddle": "Nearest to the guest are 3 O at 1.92 to 1.98 Å and 1 Mg at 2.23 Å."}, "other_spins_with_energies_over_this_lowest_form": [{"unpaired_electrons": 2, "lowest_form_eV": {"r2SCAN_in_the_smaller_cell": 0.49}, "top_of_its_path_eV": {"r2SCAN_in_the_smaller_cell": 1.13}}], "r2SCAN_as_relaxed_by_sites_in_the_supercell_eV": {"128": 1.03, "250": 1.09, "128, for the larger cell's form and saddle": 1.08}, "structures": {"about": "The cells are the host's r²SCAN ones. The atoms are those within 4.5 Å of the guest, in Å from it, as r²SCAN relaxed them. The saddle needn't lie beside the lowest form.", "space_group": "Fm-3m (225)", "conventional_cell_ang": [[4.204, 0.0, 0.0], [0.0, 4.204, 0.0], [0.0, 0.0, 4.204]], "supercell_ang": [[0.0, 10.511, 10.511], [10.511, 0.0, 10.511], [10.511, 10.511, 0.0]], "lowest_form": ["Pd 0.00 0.00 0.00", "O 0.00 1.36 -1.36", "O 0.00 -1.36 1.36", "O 1.74 -0.94 -0.94", "O -1.74 0.94 0.94", "Mg 0.18 1.55 1.55", "Mg -0.18 -1.55 -1.55", "O 2.09 1.13 1.13", "O -2.09 -1.13 -1.13", "Mg -2.12 1.12 -1.17", "Mg 2.12 1.17 -1.12", "Mg -2.12 -1.17 1.12", "Mg 2.12 -1.12 1.17", "Mg 0.00 1.09 -3.29", "Mg 0.00 3.29 -1.09", "Mg 0.00 -3.29 1.09", "Mg 0.00 -1.09 3.29", "O 0.02 3.33 1.07", "O -0.02 -3.33 -1.07", "O -0.02 -1.07 -3.33", "O 0.02 1.07 3.33", "O -2.11 3.19 -1.05", "O 2.11 1.05 -3.19", "O 2.11 -3.19 1.05", "O -2.11 -1.05 3.19", "Mg 2.08 -3.24 -1.02", "Mg 2.08 -1.02 -3.24", "Mg -2.08 3.24 1.02", "Mg -2.08 1.02 3.24", "O 2.12 3.21 -1.05", "O -2.12 1.05 -3.21", "O 2.12 -1.05 3.21", "O -2.12 -3.21 1.05", "Mg 2.17 3.26 1.05", "Mg 2.17 1.05 3.26", "Mg -2.17 -3.26 -1.05", "Mg -2.17 -1.05 -3.26", "O 4.16 1.04 -1.04", "O 4.16 -1.04 1.04", "O -4.16 1.04 -1.04", "O -4.16 -1.04 1.04", "Mg 4.19 1.07 1.07", "Mg -4.19 -1.07 -1.07", "Mg -4.25 1.03 1.03", "Mg 4.25 -1.03 -1.03"], "highest_saddle": ["Pd 0.00 0.00 0.00", "O -0.69 1.65 0.69", "O -0.42 -0.94 -1.69", "O 1.69 -0.94 0.42", "Mg -1.17 -1.50 1.17", "Mg -0.53 1.54 -1.80", "Mg 1.80 1.54 0.53", "Mg 1.72 -0.87 -1.72", "O 1.60 1.35 -1.60", "O -2.75 -0.78 0.51", "O -0.51 -0.78 2.75", "Mg -2.70 1.36 0.54", "Mg -0.54 1.36 2.70", "O -0.50 -3.08 0.50", "Mg -2.64 -0.80 -1.59", "Mg 1.59 -0.80 2.64", "O -2.56 1.31 -1.59", "O 1.59 1.31 2.56", "Mg -0.49 -2.98 -1.60", "Mg 1.60 -2.98 0.49", "Mg -0.53 3.57 0.53", "O 1.62 -2.94 -1.62", "O 1.61 3.48 0.51", "O -0.51 3.48 -1.61", "Mg -0.49 -0.80 -3.76", "Mg 3.76 -0.80 0.49", "O -2.65 1.32 2.65", "O -0.50 1.32 -3.74", "O 3.74 1.32 0.50", "Mg -2.78 -0.69 2.78", "O 1.61 -0.79 -3.72", "O 3.72 -0.79 -1.61", "Mg 1.61 3.48 -1.61", "Mg -2.79 -3.09 0.42", "Mg -0.42 -3.09 2.79", "O -2.61 -2.91 -1.58", "O 1.58 -2.91 2.61", "Mg 1.62 1.33 -3.73", "Mg 3.73 1.33 -1.62", "O -2.65 3.47 0.51", "O -0.51 3.47 2.65"]}, "warnings_in_any_run_including_those_set_aside": {"cutoff_below_recommended": "The cutoff of 420 eV is below the recommended 500 eV.", "changed_orbitals": "An atom's p, d or f electrons moved to other orbitals or atoms between two SCF runs.", "neb_electronic_states": "The barrier may be based on energies from two different electronic states.", "neb_end_point": "The last end point is at least 0.388 eV higher than another geometry on the same side of the energy maximum, so the barrier from this end point is underestimated.", "lost_moment": "An atom or the cell lost its initial magnetic moment.", "changed_spin": "The magnetic moment of an atom or the cell changed by 0.2 Bohr magnetons between two SCF runs.", "changed_order": "The magnetic order differs from the initial order or from that of an earlier SCF run."}, "run_times": ["a first look at one charge, with several r²SCAN relaxations side by side, in our DFT code (129 atoms): 387 s on 16 vCPUs (AMD EPYC).", "a stretch of the search, which is many r²SCAN relaxations and elastic bands, in our DFT code, 7 runs (129 to 251 atoms): 347 to 8,102 s each on 16 vCPUs (AMD EPYC).", "r²SCAN single point, in our DFT code, 6 runs (129 atoms): 19 to 52 s each on 16 vCPUs (AMD EPYC).", "r²SCAN single point, at the higher cutoff and on the finer mesh, in our DFT code, 2 runs (251 atoms): 51 to 69 s each on 16 vCPUs (AMD EPYC).", "relaxations in r²SCAN and then in HSE06, in our DFT code (129 atoms): 137 s on 16 vCPUs (AMD EPYC).", "elastic bands in r²SCAN and then in HSE06, with their ends' relaxations, in our DFT code (129 atoms): 640 s on 16 vCPUs (AMD EPYC).", "HSE06 single point, in our DFT code (129 atoms): 134 s on 16 vCPUs (AMD EPYC).", "r²SCAN single points that test a closed shell against spin-polarised states, in our DFT code (251 atoms): 346 s on 16 vCPUs (AMD EPYC).", "r²SCAN and HSE06 single points that test a closed shell against spin-polarised states, in our DFT code, 2 runs (129 atoms): 751 to 886 s each on 16 vCPUs (AMD EPYC)."]}